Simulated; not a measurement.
{"formula": "FePdPt6", "space_group": "P4/mmm", "property": "band gap", "method": {"name": "HSE06, without phonons or spin–orbit coupling", "program": "dft", "known_error": "In our tests HSE06 closed several narrow gaps, of up to 0.3 eV, and an optical one of 0.75 eV. A zero can also be false where the real crystal has a lower symmetry."}, "notes": ["The remaining notes are on the crystal's structure and ground state.", "r²SCAN can give a metal moments that are too large, or that the real one lacks, and can choose the wrong order."], "structure": {"cell": {"a": 3.914, "c": 7.786}, "sites": [["Fe", "1a", 0, 0, 0], ["Pd", "1b", 0, 0, 0.5], ["Pt", "1c", 0.5, 0.5, 0], ["Pt", "1d", 0.5, 0.5, 0.5], ["Pt", "4i", 0, 0.5, 0.2418]], "relaxed_in": "r²SCAN", "starting_structure": "a calculated one from the Open Quantum Materials Database"}, "values": {"band_gap_eV": 0.0}, "ground_state": {"method": "r²SCAN", "program": "dft", "energy_above_hull_meV_per_atom": 0, "band_gap_eV": 0.0, "band_gap_with_spin_orbit_eV": 0.0, "magnetic_order": "ferromagnetic"}, "notes_on_the_results": {"notes": ["Neither spin has a gap at the Fermi level in HSE06."]}, "run_times": {"this_property": ["HSE06 single point with band energies (8 atoms, 128 k-points, bands at 8 k-points, spin-polarised): 56 s on 16 vCPUs (AMD EPYC).", "HSE06 single point (8 atoms, 128 k-points, spin-polarised): 30 s on 16 vCPUs (AMD EPYC).", "Together these used 23 vCPU-minutes."]}}